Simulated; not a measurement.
{"formula": "Zn3In4", "space_group": "P6/mmm", "property": "optical response and colour of a metal", "method": {"name": "r²SCAN", "program": "dft", "known_error": "In our tests on 21 metals, its reflectance near 633 nm missed the measured one by 4 percentage points in the median, but by 19 to 28 in copper, TiN and AuAl₂, and in an earlier test by 38 in VN."}, "notes": ["The spectrum is that of independent particles, without local fields or spin–orbit coupling. The free electrons' damping isn't calculated, but taken as 0.1 eV. The transitions between bands are smeared by 0.1 eV, and their lifetimes, which would smooth peaks and dips, are left out.", "A reflectance is a flat surface's at normal incidence, and the colour is that of its mirror reflection in daylight. They and ε are means over polarisations. The film is free-standing and has that mean ε, and the sunlight is AM1.5G. The sphere is far smaller than the wavelength, and a value for a range is a mean over photon energy. The dip is the lowest clear local minimum from 390 to 750 nm, and its place is only rough.", "The lowest plasmon is taken as the first energy at which ε₁ rises through zero with an ε₂ under 2, or under 5 if that zero is sharp. The strongest peak of energy loss can lie far higher. Over 8 eV ε₁ often grazes zero, so the plasmon can be many eV wide, and another zero could have counted. Its energy hasn't been tested against measurement."], "values": {"unscreened_plasma_energy_of_free_electrons_eV": 8.4, "polarisation_of_plasmon_and_onset": "none, as they are those of the mean ε", "lowest_plasmon_eV": 11.17, "interband_onset_eV": null, "reflectance_percent": {"450 nm": 88, "550 nm": 88, "633 nm": 87, "650 nm": 86}, "permittivity_at_633_nm": {"ε1": -42, "ε2": 24}, "dip_in_reflectance": {"wavelength_nm": 720, "reflectance_percent": 84}, "interband_ε2": {"0.5 eV": 125, "0.75 eV": 144, "1 eV": 83, "1.25 eV": 47, "1.5 eV": 32, "2 eV": 21, "3 eV": 5.7, "5 eV": 1.1}, "plasmonic_quality_−ε1/ε2_at_633_nm": 1.8, "colour_CIELAB": {"L*": 95, "a*": 0, "b*": 0, "C*": 0}, "sunlight_absorbed_by_an_opaque_piece_percent": 13, "daylight_through_a_10_nm_film_percent": 12, "width_of_hyperbolic_range_eV": 0.0, "absorption_of_a_small_sphere_in_water_um2_per_um3": {"400 to 700 nm": 4.2, "700 to 1350 nm": 1.2}, "mean_interband_ε2_from_800_to_2500_nm": 87}, "structure": {"cell": {"a": 5.168, "c": 6.512}, "sites": [["Zn", "3f", 0.5, 0, 0], ["In", "2d", "1/3", "2/3", 0.5], ["In", "2e", 0, 0, 0.2483]], "relaxed_in": "r²SCAN", "starting_structure": "a calculated one from the Alexandria database"}, "ground_state": {"method": "r²SCAN", "program": "dft", "energy_above_hull_meV_per_atom": 76, "magnetic_order": "none"}, "notes_on_the_results": {"notes": ["With the transitions between bands, the lowest plasmon lies at 11.17 eV, where the mean ε₁ rises through zero and ε₂, with the free electrons' part, is 0.29.", "Up to 8 eV, the mean ε₂ of the transitions between bands has a local peak of 146 at 0.8 eV. It is already over 1 at 0.3 eV, the lowest energy that is looked at, so no onset is given. A clear window, in which it stays under 1 just above the plasmon, is looked for only where the plasmon lies under 5 eV.", "At 633 nm, depending on the polarisation, it reflects 87% across c and 85% along c, a contrast of 2 points.", "The absorption of a small sphere of it in water has no strong, clear peak between 0.5 and 5 eV, but rises to 68 μm² per μm³ by 5 eV. The sphere's plasmon needs ε₁ near −3.5 and a small ε₂."]}, "run_times": {"this_property": ["r²SCAN single point with independent-particle optics (7 atoms, 567 k-points, 90 bands, k·p interpolation between the k-points): 78 s on 4 vCPUs (AMD EPYC)."]}}